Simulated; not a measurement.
{"material": "amorphous SiO₂/largely crystalline HfO₂ with an oxide layer of 75% Ta and 25% Cs", "family": "dipole layers between amorphous silica and largely crystalline hafnia", "design": {"dopant": "Ta", "codopant": "Cs", "share": 25}, "added_cations_1e14_per_cm2": {"Cs": 1.81, "Ta": 5.44}, "method": "Learned potentials made this structure. NEP89 quenched the two films, and PET-MAD relaxed them, and then, with every mass set to 25 u, melted the middle of the stack at 5000 K, held it at 3200 K for 4.5 ps, cooled it to 1400 K in 9 ps and then to 100 K, and relaxed it. r²SCAN at 500 eV (PAW, Γ point, dipole correction) then relaxed it for up to 12 steps, towards 0.12 eV/Å. Atoms tagged 0 stayed where the potentials put them, and those tagged 2 moved as one body. The undoped stacks' and crystalline oxides' values were calculated beforehand in the DFT code, with the same PAW files. A threshold shift is the vacuum step of a blank, which is the same stack with a layer of HfO₂, less this stack's.", "check_against_measurements": "This method missed its check: for six elements, differences between mean shifts were 0.32 V off, where 0.25 was allowed and predicting no change gives 0.44. That supports a large change's direction, and not its size. The other quantities are unchecked. No measured shift was compared for Cs.", "limits": "There is no silicon channel, gate metal or fixed charge, and the layer was put at the interface by hand. The potentials have no explicit long-range electrostatics. PET-MAD's energies favour large dipoles more than r²SCAN's do, so it probably exaggerates differences between layers. The slab's free faces can set its gap. The melt's height is fixed by an assumed volume for each oxide, which the added thickness mostly repeats.", "note": "This is one small glass. Its step scatters from glass to glass by 0.6 to 1.2 V, depending on the layer, so only the mean of many is a prediction. A state's shares are as the DFT code divides it among the atoms, and another division would give other shares.", "zero_of_the_shifts": "The blank only adds HfO₂ to HfO₂, which should shift nothing, yet its vacuum step lies 0.26 ± 0.05 V from that of the stack with no layer, for an unknown cause. So the zero of these shifts is unsure by about that much, and those from the blank were mostly more negative than the measured ones.", "threshold_shift_of_all_cells_V": {"mean": -0.837, "standard_error": 0.093, "cells": 128, "mean_from_the_stack_with_no_layer": -0.572}, "r2SCAN": {"vacuum_step_hafnia_less_silica_eV": 0.387, "slab_gap_eV": 2.707, "highest_filled_state_shares": {"Si": 0.0, "O": 0.96, "Hf": 0.04, "Ta": 0.0, "Cs": 0.0}, "lowest_empty_state_shares": {"Si": 0.02, "O": 0.36, "Hf": 0.02, "Ta": 0.6, "Cs": 0.0}, "threshold_shift_V": -1.867, "largest_force_left_eV_per_angstrom": 0.078, "dopants": {"Cs": {"effective_coordination_number": 9.84, "oxygen_bond_angstrom": 3.224, "share_of_its_oxygens_on_Si": 0.55, "share_of_its_oxygens_on_Hf": 0.4}, "Ta": {"effective_coordination_number": 4.73, "oxygen_bond_angstrom": 1.917, "share_of_its_oxygens_on_Si": 0.32, "share_of_its_oxygens_on_Hf": 0.61}}, "Si_O_Si_bridges": 43, "oxygens_on_one_Si": 10, "O_O_bonds": 0}, "structure_from_the_learned_potentials": {"cell_angstrom": [10.5, 10.5, 30.0], "elements": "Si O Si O O O O O O Si O O Si O O O Si O O O Si O O O Si O O O O O Si O Si Si Si Si Si Si O O O O O Si Si O O O Si O O Si O Si Si O O Si O Si O O O O Si O O O O O Si O O Hf O O O O O O O O Hf Hf O Hf O O Hf O O O O O O O O O Hf Hf Hf Hf Hf Hf Hf O Hf O O O O O Hf Hf Hf Hf O O O Hf O O O Hf O O O Hf O O O O O Hf Hf O O O O Hf O Hf O O O Ta O O Cs O O Cs O O Ta O O Ta O O O O Ta Ta O O O Ta", "tags": "001010011000010001111111000001010000111000110110110101100110010001101110211221221112112121212112221212111221111211212211222211222212122112121221111111111111111111111111", "positions_angstrom": [[4.132, 8.754, 5.949], [2.688, 8.373, 5.247], [0.642, 10.056, 11.455], [7.721, 10.191, 6.31], [1.445, 10.239, 12.866], [3.812, 10.216, 6.556], [1.936, 1.716, 6.067], [2.168, 7.099, 12.582], [3.988, 2.158, 12.66], [5.612, 3.394, 6.66], [0.353, 2.418, 8.157], [10.269, 0.332, 6.663], [8.254, 7.881, 8.484], [9.574, 2.61, 10.319], [8.756, 3.938, 7.919], [3.432, 5.638, 8.367], [9.342, 2.672, 8.75], [2.267, 2.458, 10.77], [0.517, 5.666, 14.021], [7.486, 4.053, 10.342], [1.715, 7.407, 11.108], [5.079, 4.808, 10.712], [7.151, 2.58, 15.009], [1.377, 6.244, 10.0], [0.407, 1.832, 6.618], [3.043, 1.366, 8.336], [9.001, 9.326, 8.467], [4.945, 4.82, 6.237], [0.233, 7.231, 5.568], [3.883, 0.424, 10.687], [9.237, 6.753, 6.007], [3.046, 7.911, 10.165], [8.638, 3.799, 6.292], [2.546, 6.866, 8.992], [3.883, 5.871, 6.812], [1.753, 7.31, 6.094], [9.629, 5.524, 13.256], [4.869, 1.398, 11.534], [1.34, 0.163, 10.121], [9.83, 2.774, 5.791], [2.514, 5.866, 5.917], [5.71, 3.415, 8.265], [9.675, 4.615, 11.892], [2.501, 2.816, 12.351], [7.04, 8.724, 6.091], [5.621, 2.28, 10.452], [9.675, 0.228, 11.683], [8.46, 1.379, 8.272], [5.945, 3.718, 9.85], [3.908, 8.056, 17.634], [4.424, 7.41, 6.837], [7.862, 7.386, 11.599], [5.634, 8.903, 5.286], [5.504, 5.334, 12.221], [8.699, 3.517, 11.281], [9.16, 6.843, 7.63], [8.917, 5.226, 5.579], [2.615, 1.123, 9.883], [8.102, 7.315, 9.996], [3.354, 1.25, 6.768], [6.888, 8.104, 7.612], [9.007, 6.911, 12.65], [7.098, 3.296, 5.995], [4.581, 2.198, 6.256], [8.854, 0.055, 7.422], [7.599, 8.958, 11.939], [6.095, 0.644, 12.259], [1.863, 7.658, 7.714], [6.504, 6.596, 11.962], [4.418, 5.797, 13.286], [7.525, 3.497, 13.803], [8.114, 7.74, 5.344], [9.124, 1.568, 24.699], [3.419, 3.537, 20.334], [7.475, 5.208, 21.158], [6.315, 1.565, 24.749], [9.124, 5.07, 24.696], [4.72, 8.262, 20.569], [1.385, 3.317, 22.937], [3.88, 8.566, 24.7], [4.172, 10.467, 19.497], [2.611, 5.249, 21.13], [0.325, 3.087, 20.698], [10.419, 10.315, 24.326], [8.209, 2.524, 12.543], [5.018, 1.492, 18.447], [3.875, 1.573, 24.695], [3.743, 3.039, 18.19], [7.752, 1.567, 23.226], [5.012, 2.216, 20.48], [3.916, 6.816, 22.74], [1.565, 3.701, 19.216], [9.13, 8.568, 24.7], [8.768, 7.158, 17.195], [0.128, 4.976, 21.194], [3.872, 5.07, 24.7], [6.314, 5.066, 24.75], [3.91, 3.324, 22.74], [0.25, 0.315, 17.589], [5.169, 6.817, 24.326], [5.839, 10.054, 20.869], [2.503, 5.068, 23.224], [6.75, 3.401, 20.545], [0.093, 6.593, 17.797], [6.103, 6.695, 20.708], [6.635, 3.317, 22.936], [10.422, 6.817, 24.321], [2.717, 4.565, 15.527], [7.155, 8.563, 21.172], [0.381, 4.8, 17.138], [8.776, 1.242, 17.206], [9.161, 3.316, 22.742], [7.282, 0.793, 16.007], [3.103, 8.732, 19.441], [7.752, 5.067, 23.226], [1.93, 3.592, 17.169], [9.164, 10.315, 22.742], [1.065, 5.068, 24.747], [6.669, 7.239, 18.887], [8.415, 1.235, 19.27], [1.064, 1.566, 24.753], [6.321, 8.568, 24.751], [6.638, 10.316, 22.934], [5.164, 3.317, 24.324], [2.924, 10.101, 15.241], [7.343, 1.334, 21.102], [6.64, 6.818, 22.939], [5.172, 10.315, 24.324], [1.388, 10.317, 22.938], [3.914, 10.314, 22.743], [5.445, 0.979, 16.6], [9.164, 6.818, 22.74], [2.19, 2.07, 21.092], [2.507, 8.568, 23.226], [2.501, 1.568, 23.226], [8.852, 3.067, 20.034], [5.205, 4.844, 20.149], [1.391, 6.819, 22.932], [6.793, 10.298, 19.064], [10.415, 3.316, 24.326], [7.15, 9.276, 16.503], [7.756, 8.567, 23.227], [1.071, 8.566, 24.749], [1.922, 6.812, 19.005], [0.963, 7.784, 16.471], [7.806, 8.513, 18.038], [6.795, 2.52, 18.644], [1.427, 1.794, 16.41], [4.537, 8.768, 12.966], [2.466, 4.383, 12.544], [1.911, 9.735, 17.942], [5.689, 5.349, 16.693], [0.066, 10.398, 15.444], [1.953, 8.367, 21.077], [1.043, 6.576, 20.736], [9.335, 9.602, 18.519], [6.311, 4.134, 12.966], [2.507, 5.682, 13.969], [8.545, 4.704, 14.183], [8.072, 0.077, 14.214], [10.027, 6.991, 19.7], [0.016, 1.345, 19.269], [2.664, 8.497, 16.347], [1.487, 0.644, 14.607], [0.494, 8.482, 11.145], [1.498, 2.241, 13.51], [3.163, 7.231, 15.058], [7.951, 0.222, 12.454]]}, "structure_after_r2SCAN": {"cell_angstrom": [10.5, 10.5, 30.0], "elements": "Si O Si O O O O O O Si O O Si O O O Si O O O Si O O O Si O O O O O Si O Si Si Si Si Si Si O O O O O Si Si O O O Si O O Si O Si Si O O Si O Si O O O O Si O O O O O Si O O Hf O O O O O O O O Hf Hf O Hf O O Hf O O O O O O O O O Hf Hf Hf Hf Hf Hf Hf O Hf O O O O O Hf Hf Hf Hf O O O Hf O O O Hf O O O Hf O O O O O Hf Hf O O O O Hf O Hf O O O Ta O O Cs O O Cs O O Ta O O Ta O O O O Ta Ta O O O Ta", "tags": "001010011000010001111111000001010000111000110110110101100110010001101110211221221112112121212112221212111221111211212211222211222212122112121221111111111111111111111111", "positions_angstrom": [[4.132, 8.754, 5.949], [2.688, 8.373, 5.247], [0.42, 10.095, 11.301], [7.721, 10.191, 6.31], [1.184, 10.274, 12.716], [3.812, 10.216, 6.556], [1.936, 1.716, 6.067], [1.884, 7.199, 12.519], [3.78, 2.342, 12.614], [5.612, 3.394, 6.66], [0.353, 2.418, 8.157], [10.269, 0.332, 6.663], [8.254, 7.881, 8.484], [9.538, 2.709, 10.317], [8.756, 3.938, 7.919], [3.432, 5.638, 8.367], [9.342, 2.672, 8.75], [2.119, 2.54, 10.663], [0.292, 5.77, 14.002], [7.393, 4.096, 10.291], [1.542, 7.455, 11.014], [4.949, 4.842, 10.616], [6.933, 2.625, 14.875], [1.318, 6.25, 9.922], [0.407, 1.832, 6.618], [3.043, 1.366, 8.336], [9.001, 9.326, 8.467], [4.945, 4.82, 6.237], [0.233, 7.231, 5.568], [3.724, 0.506, 10.735], [9.237, 6.753, 6.007], [2.961, 7.936, 10.16], [8.638, 3.799, 6.292], [2.546, 6.866, 8.992], [3.883, 5.871, 6.812], [1.753, 7.31, 6.094], [9.413, 5.645, 13.23], [4.694, 1.508, 11.576], [1.194, 0.23, 10.011], [9.83, 2.774, 5.791], [2.514, 5.866, 5.917], [5.71, 3.415, 8.265], [9.502, 4.768, 11.846], [2.267, 2.92, 12.253], [7.04, 8.724, 6.091], [5.522, 2.308, 10.47], [9.429, 0.24, 11.47], [8.46, 1.379, 8.272], [5.859, 3.735, 9.845], [3.596, 8.114, 17.462], [4.424, 7.41, 6.837], [7.67, 7.476, 11.566], [5.634, 8.903, 5.286], [5.319, 5.391, 12.131], [8.609, 3.608, 11.239], [9.16, 6.843, 7.63], [8.917, 5.226, 5.579], [2.493, 1.173, 9.856], [8.031, 7.34, 9.985], [3.354, 1.25, 6.768], [6.888, 8.104, 7.612], [8.79, 7.046, 12.654], [7.098, 3.296, 5.995], [4.581, 2.198, 6.256], [8.854, 0.055, 7.422], [7.321, 9.043, 11.828], [5.878, 0.755, 12.37], [1.863, 7.658, 7.714], [6.322, 6.65, 11.873], [4.173, 5.839, 13.123], [7.337, 3.571, 13.71], [8.114, 7.74, 5.344], [8.77, 1.671, 24.468], [3.084, 3.613, 20.131], [7.136, 5.307, 20.928], [5.961, 1.668, 24.518], [8.771, 5.173, 24.465], [4.388, 8.347, 20.351], [1.031, 3.42, 22.706], [3.526, 8.669, 24.469], [3.818, 10.551, 19.27], [2.254, 5.332, 20.902], [-0.028, 3.2, 20.514], [10.065, 10.418, 24.094], [8.077, 2.615, 12.474], [4.706, 1.569, 18.238], [3.521, 1.676, 24.464], [3.408, 3.099, 17.987], [7.399, 1.67, 22.995], [4.693, 2.288, 20.262], [3.562, 6.919, 22.509], [1.232, 3.798, 19.019], [8.777, 8.672, 24.468], [8.475, 7.253, 16.957], [-0.226, 5.082, 20.99], [3.518, 5.173, 24.469], [5.96, 5.169, 24.519], [3.556, 3.427, 22.509], [-0.096, 0.361, 17.409], [4.815, 6.92, 24.094], [5.498, 10.16, 20.649], [2.15, 5.171, 22.993], [6.418, 3.5, 20.329], [-0.215, 6.62, 17.568], [5.758, 6.784, 20.512], [6.281, 3.42, 22.705], [10.068, 6.92, 24.09], [2.461, 4.628, 15.408], [6.821, 8.672, 20.926], [0.025, 4.812, 16.924], [8.456, 1.29, 16.987], [8.807, 3.419, 22.511], [6.961, 0.815, 15.822], [2.781, 8.813, 19.237], [7.398, 5.17, 22.994], [1.593, 3.635, 16.999], [8.81, 10.418, 22.51], [0.712, 5.171, 24.516], [6.356, 7.288, 18.678], [8.08, 1.342, 19.059], [0.711, 1.669, 24.522], [5.968, 8.672, 24.52], [6.285, 10.419, 22.702], [4.811, 3.42, 24.092], [2.674, 10.161, 15.071], [7.018, 1.433, 20.878], [6.286, 6.921, 22.708], [4.818, 10.418, 24.093], [1.034, 10.42, 22.706], [3.561, 10.417, 22.511], [5.126, 1.079, 16.379], [8.811, 6.922, 22.508], [1.848, 2.159, 20.871], [2.154, 8.671, 22.994], [2.147, 1.671, 22.995], [8.518, 3.167, 19.816], [4.864, 4.932, 19.931], [1.037, 6.922, 22.7], [6.433, 10.43, 18.833], [10.061, 3.419, 24.095], [6.823, 9.319, 16.324], [7.403, 8.67, 22.996], [0.718, 8.669, 24.517], [1.588, 6.855, 18.782], [0.709, 7.736, 16.215], [7.504, 8.559, 17.855], [6.472, 2.626, 18.422], [1.116, 1.841, 16.223], [4.34, 8.8, 12.869], [2.157, 4.486, 12.421], [1.554, 9.747, 17.725], [5.425, 5.334, 16.582], [-0.165, 10.374, 15.28], [1.6, 8.465, 20.839], [0.695, 6.671, 20.516], [8.996, 9.68, 18.358], [6.118, 4.193, 12.874], [2.265, 5.756, 13.879], [8.324, 4.794, 14.113], [7.952, 0.102, 14.095], [9.691, 7.082, 19.454], [-0.309, 1.447, 19.039], [2.368, 8.546, 16.167], [1.227, 0.694, 14.472], [0.324, 8.525, 10.919], [1.235, 2.287, 13.339], [2.989, 7.288, 14.908], [7.747, 0.298, 12.359]]}, "run_times": ["melt and quench of 2 cells with the learned potential PET-MAD, 64 runs (168 atoms): 2,110 to 6,771 s each on 4 vCPUs (AMD EPYC, Intel Xeon).", "r²SCAN relaxation, 128 runs (168 atoms): 144 to 1,174 s each on 16 vCPUs (AMD EPYC, Intel Xeon).", "HSE06 single point, 4 runs (168 atoms): 467 to 1,101 s each on 16 vCPUs (AMD EPYC)."]}